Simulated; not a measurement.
{"formula": "Ti2VPd", "space_group": "P4_2/mmc", "property": "magnetic ground state among collinear orders", "method": {"name": "r²SCAN", "program": "dft", "known_error": "On metals of V to Ni other than oxides and halides in our tests, it told rightly whether a magnet has a net moment or is an antiferromagnet in 82 of 96, made strong magnets' net moments 14% too large on average, and gave moments to 13 of 22 that have no magnetic order. Its competing phases and elements may have used any of our builds. Put on one zero, their energies agreed within 0.13 meV per atom in nine of ten, but about one magnetic run in fifty ended in another state."}, "notes": ["The moments are spins alone, and a site's is that within a sphere whose radius is about 0.4 of its atom's shortest bond.", "Plain r²SCAN's moments in the antiferromagnetic metals that we tested were about right where the measured ones are large, but 1 to 2 μB too high where those are about 2 μB or less. Plain r²SCAN also gives moments, small or large, to many metals that have no magnetic order."], "caution": "Some of these results are doubtful; see the notes after them.", "values": {"magnetic_order": "antiferromagnetic", "kind_of_order_is_decided_in_this_method": true, "net_moment_μB_per_formula_unit": 0.0, "site_moments_μB": {"V": [1.34, -1.34]}, "list_of_orders": [{"order": "the ground state's order (spins opposed in all of the V–V pairs at 2.45 Å and none at 4.97 Å)", "energy_meV_per_magnetic_atom": -50}, {"order": "spins opposed in all of the V–V pairs at 2.45 Å and all at 4.97 Å", "energy_meV_per_magnetic_atom": -28}, {"order": "spins opposed in half of the V–V pairs at 2.45 Å and all at 4.97 Å (0.9 μB on V)", "energy_meV_per_magnetic_atom": -6.2}, {"order": "spins opposed in none of the V–V pairs at 2.45 Å and all at 4.97 Å (0.4 μB on V)", "energy_meV_per_magnetic_atom": -1.7}, {"order": "no moments", "energy_meV_per_magnetic_atom": 0}]}, "structure": {"cell": {"a": 4.984, "c": 4.94}, "sites": [["Ti", "4j", 0.2539, 0, 0], ["V", "2f", 0.5, 0.5, 0.25], ["Pd", "2c", 0, 0.5, 0]], "relaxed_in": "r²SCAN", "starting_structure": "a calculated one from the Open Quantum Materials Database"}, "ground_state": {"method": "r²SCAN", "program": "dft", "energy_above_hull_meV_per_atom": 66}, "notes_on_the_results": {"notes": ["By their coarse meshes of k-points, the list's energies can be several meV off.", "The crystal lies 66 meV per atom above another structure of this formula, one from OQMD in space group P4/mmm.", "Spins are opposed in all of the V–V pairs at 2.47 Å. The spins form alternating (001) layers, 2.5 Å apart.", "This is the lowest state found from 12 collinear starts. The list's distances and energies, per V, are from rougher runs with fewer k-points, on the structure relaxed from parallel spins. With the two compared states relaxed and with the full k-points, this state lies 55 meV per V below the state without moments."]}}